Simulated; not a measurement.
{"formula": "C6H4CuN4O2", "space_group": "P2_12_12_1", "property": "Bader charges", "method": {"name": "r²SCAN+rVV10, with Bader's analysis of the density", "program": "our DFT code", "known_error": "In our tests on over 100 crystals, our DFT code's and VASP's mean charges of an element differed by 0.01 e in the median, and by about 0.3 e at most, in perchlorates, where our DFT code's match a calculation with all the electrons."}, "notes": ["Sites are numbered by element in the order of the structure's list, and are given only where an element's atoms differ by 0.05 e or more.", "A Bader charge is not an oxidation state: in a salt it's usually smaller, and in an alloy it also counts how the atoms share the space.", "Our own script averages the atoms' charges, and gives any maximum of the density on a bond between two like atoms of a non-metal or metalloid to those atoms.", "The remaining notes are on the crystal's structure and ground state.", "r²SCAN makes azides too stable beside N₂. So an azide can seem stable though the real one would release energy by giving off N₂.", "Without a U, the gap in r²SCAN+rVV10 of a compound with moments on an open d shell can be several times too narrow.", "r²SCAN+rVV10 can choose the wrong magnetic order, or give one to a crystal that really has none."], "caution": "The crystal's structure or ground state is in some doubt; see the notes after the results.", "structure": {"cell": {"a": 6.194, "b": 9.421, "c": 12.386}, "sites": [["Cu", "4a", 0.1851, 0.199, 0.4876], ["C", "4a", 0.0083, 0.5447, 0.489], ["C", "4a", 0.052, 0.6114, 0.702], ["C", "4a", 0.065, 0.6465, 0.8196], ["C", "4a", 0.1061, 0.0189, 0.8354], ["C", "4a", 0.1698, 0.6386, 0.5192], ["C", "4a", 0.1949, 0.6705, 0.6278], ["O", "4a", 0.0945, 0.1111, 0.6229], ["O", "4a", 0.2327, 0.7109, 0.8501], ["N", "4a", 0.1121, 0.6785, 0.0731], ["N", "4a", 0.1326, 0.6703, 0.1697], ["N", "4a", 0.1253, 0.984, 0.9395], ["N", "4a", 0.1549, 0.6596, 0.2611], ["H", "4a", -0.0134, 0.5141, 0.4054], ["H", "4a", 0.2177, 0.9696, 0.7795], ["H", "4a", 0.177, 0.2602, 0.1556], ["H", "4a", 0.2248, 0.3171, 0.9582]], "relaxed_in": "r²SCAN+rVV10", "starting_structure": "a measured one from the Crystallography Open Database"}, "values": {"mean_charges_e": {"Cu": 1.19, "C": 0.46, "O": -1.22, "N": -0.49, "H": 0.1}, "charges_of_unlike_sites_e": {"C1": 0.53, "C2": 0.0, "C3": 1.72, "C4": 0.56, "C5": 0.0, "C6": -0.03, "N1": -0.39, "N2": -0.19, "N3": -1.33, "N4": -0.03}, "mean_basin_volumes_Å3": {"Cu": 10.1, "C": 9.5, "O": 14.9, "N": 13.5, "H": 6.2}}, "ground_state": {"method": "r²SCAN+rVV10", "program": "our DFT code", "energy_above_hull_meV_per_atom": 315, "magnetic_order": "ferromagnetic", "kind_of_order_is_decided_in_this_method": false}, "notes_on_the_results": {"notes": ["The basins leave out 3% of the cell, where the density is under 0.001 electrons per bohr³.", "The remaining notes are on the crystal's structure and ground state.", "Its volume ends 6% smaller than in the measured structure from which it began.", "The magnetic order is undecided, since the lowest states are too close to rank with confidence."]}, "run_times": {"this_property": ["Our DFT code, r²SCAN+rVV10 single point with Bader charges (68 atoms, 48 k-points, spin-polarised): 2.8 min on 16 vCPUs (AMD EPYC)."]}}